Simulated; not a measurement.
{"formula": "CaCrF4", "space_group": "I4/mcm", "property": "band gap", "method": {"name": "HSE06, without phonons or spin–orbit coupling", "program": "dft", "known_error": "In our tests on 44 magnetic insulators of 3d metals, HSE06 missed the measured gap, mostly an edge of absorption, by 0.7 eV on average, and was usually too wide."}, "notes": ["The least direct gap is taken within one spin.", "Excitations within a partly filled d shell can absorb light far below this gap.", "Coordinates of k are in the reciprocal axes of the conventional cell.", "The remaining notes are on the crystal's structure and ground state.", "r²SCAN+U can choose the wrong magnetic order, or give one to a crystal that really has none."], "caution": "The crystal's structure or ground state is in some doubt; see the notes after the results.", "values": {"band_gap_eV": 4.49, "gap_type": "between opposite spins", "valence_top_at": "zone-boundary point k = (0.5, 0.5, 0)", "conduction_bottom_at": "Γ", "least_direct_gap_eV": 5.0, "least_direct_gap_at": "zone-boundary point k = (0.5, 0.5, 0)", "sizes_of_the_largest_moments_within_atomic_spheres_μB": {"Cr": 3.11}}, "structure": {"cell": {"a": 5.421, "c": 10.592}, "sites": [["Ca", "4a", 0, 0, 0.25], ["Cr", "4d", 0, 0.5, 0], ["F", "16l", 0.185, 0.685, 0.13]], "relaxed_in": "r²SCAN+U (U = 1 eV on Cr)", "starting_structure": "a calculated one from the Alexandria database"}, "ground_state": {"method": "r²SCAN+U", "program": "dft", "energy_above_hull_meV_per_atom": 0, "band_gap_eV": 3.08, "magnetic_order": "ferromagnetic", "kind_of_order_is_decided_in_this_method": false}, "notes_on_the_results": {"notes": ["The valence top is in the majority spin, and the conduction bottom in the other.", "The remaining notes are on the crystal's structure and ground state.", "The lowest calculated mixture of competing phases rests on the fitted energy of Cr, with which that metal's compounds are usually off by 0.1 eV for each of its atoms, and seldom by over 0.3. Alloys and other metal-rich compounds of Cr are left out in r²SCAN+U, and one of them might lower the mixture.", "The magnetic order is undecided, since the lowest states are too close to rank with confidence.", "The gap depends on the order: in r²SCAN+U and on the same k-points, another state, with opposed spins and no net moment, has a gap that is 0.17 eV wider."]}, "run_times": {"this_property": ["HSE06 single point with band energies (12 atoms, 32 k-points, bands at 2 k-points, spin-polarised): 23 s on 16 vCPUs (AMD EPYC)."]}}